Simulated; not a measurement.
{"formula": "CaNi4Ag", "space_group": "F-43m", "property": "optical response and colour of a metal", "method": {"name": "r²SCAN", "program": "dft", "known_error": "In our tests on 21 metals, its reflectance near 633 nm missed the measured one by 4 percentage points in the median, but by 19 to 28 in copper, TiN and AuAl₂, and in an earlier test by 38 in VN."}, "notes": ["The spectrum is that of independent particles, without local fields or spin–orbit coupling. The free electrons' damping isn't calculated, but taken as 0.1 eV. The transitions between bands are smeared by 0.1 eV, and their lifetimes, which would smooth peaks and dips, are left out.", "A reflectance is a flat surface's at normal incidence, and the colour is that of its mirror reflection in daylight. They and ε are means over polarisations. The film is free-standing and has that mean ε, and the sunlight is AM1.5G. The sphere is far smaller than the wavelength, and a value for a range is a mean over photon energy.", "These are the figures of the magnetic order that is given, and can change much with that order. The plasma energy and colour can be far off if the moments are false.", "The lowest plasmon is taken as the first energy at which ε₁ rises through zero with an ε₂ under 2, or under 5 if that zero is sharp. The strongest peak of energy loss can lie far higher. Over 8 eV ε₁ often grazes zero, so the plasmon can be many eV wide, and another zero could have counted. Its energy hasn't been tested against measurement.", "The remaining notes are on the crystal's structure and ground state.", "r²SCAN can give a metal moments that are too large, or that the real one lacks, and can choose the wrong order."], "structure": {"cell": {"a": 6.934}, "sites": [["Ca", "4a", 0, 0, 0], ["Ni", "16e", 0.6246, 0.6246, 0.6246], ["Ag", "4c", 0.25, 0.25, 0.25]], "relaxed_in": "r²SCAN", "starting_structure": "a calculated one from the Alexandria database"}, "values": {"unscreened_plasma_energy_of_free_electrons_eV": 3.49, "lowest_plasmon_eV": 8.55, "interband_onset_eV": null, "reflectance_percent": {"450 nm": 59, "550 nm": 59, "633 nm": 59, "650 nm": 59}, "permittivity_at_633_nm": {"ε1": -5.1, "ε2": 20}, "interband_ε2": {"0.5 eV": 100, "0.75 eV": 60, "1 eV": 43, "1.25 eV": 28, "1.5 eV": 25, "2 eV": 20, "3 eV": 10, "5 eV": 5.1}, "plasmonic_quality_−ε1/ε2_at_633_nm": 0.25, "colour_CIELAB": {"L*": 81, "a*": -2, "b*": 1, "C*": 2}, "sunlight_absorbed_by_an_opaque_piece_percent": 37, "daylight_through_a_10_nm_film_percent": 23, "absorption_of_a_small_sphere_in_water_um2_per_um3": {"400 to 700 nm": 19, "700 to 1350 nm": 5.1}, "mean_interband_ε2_from_800_to_2500_nm": 46}, "ground_state": {"method": "r²SCAN", "program": "dft", "energy_above_hull_meV_per_atom": 95, "magnetic_order": "ferromagnetic"}, "notes_on_the_results": {"notes": ["With the transitions between bands, the lowest plasmon lies at 8.55 eV, where the mean ε₁ rises through zero and ε₂, with the free electrons' part, is 1.4.", "The mean ε₂ of the transitions between bands is already over 1 at 0.3 eV, the lowest energy that is looked at, so no onset is given. A clear window, in which it stays under 1 just above the plasmon, is looked for only where the plasmon lies under 5 eV.", "The absorption of a small sphere of it in water has no strong, clear peak between 0.5 and 5 eV, but rises to 89 μm² per μm³ by 5 eV. The sphere's plasmon needs ε₁ near −3.5 and a small ε₂."]}, "run_times": {"this_property": ["r²SCAN single point with independent-particle optics (6 atoms, 1,024 k-points, 104 bands, k·p interpolation between the k-points, spin-polarised): 86 s on 4 vCPUs (AMD EPYC)."]}}